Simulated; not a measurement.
{"formula": "ZnGeO3", "space_group": "Amm2", "property": "Pockels effect", "method": {"name": "r²SCAN perturbation theory for χ⁽²⁾, the Raman tensors, the Born charges and the vibrations at Γ, in a clamped cell at 0 K and at low optical frequency", "program": "Our DFT code, with our own scripts for combining those by Veithen, Gonze and Ghosez's formula", "known_error": "In our tests on ten bulk crystals with gaps over 1.5 eV in r²SCAN, a main entry was typically 16% from the measured one and 0.6 to 1.3 times it, but three or four times off against films of AlN and GaN, and other entries were rougher."}, "notes": ["r is in Voigt's notation, with x, y and z along a, b and c. Symmetry gives the entries that aren't listed, and all change sign in the inverted crystal.", "Each largest value is over all polarisations of the light and directions of the field. The field's sense, which isn't given, is the one that makes r positive, and its parts' signs follow that.", "A field E changes the refractive index n by −n³rE/2.", "r²SCAN can make the gap of an oxide of Zn far too narrow and the electrons' response too large, as in our tests it made ZnO's d₃₃ three times what Zu et al. (arXiv:2304.14532) measured.", "The remaining notes are on the crystal's structure and ground state.", "The gap of an oxide of Zn, Cd, In or tetravalent Sn in r²SCAN is often half the real one."], "values": {"largest_r_pm_per_V": 1.4, "largest_n3r_pm_per_V": 7.14, "largest_n3r_over_the_permittivity_along_the_field_pm_per_V": 1.13, "of_the_largest_r": {"light_polarised": "at θ = 40° from z and φ = 90° from x", "field": "at θ = 49° from z and φ = 90° from x", "electrons_part_pm_per_V": 0.63, "ions_part_pm_per_V": 0.76, "clamped_permittivity_along_the_field": 6.39, "vibrations_that_give_most": [{"frequency_cm-1": 187, "part_pm_per_V": 0.69, "kinetic_energy": "65% on Zn, 18% on Ge and 17% on O"}, {"frequency_cm-1": 603, "part_pm_per_V": 0.66, "kinetic_energy": "83% on O and 17% on Ge"}, {"frequency_cm-1": 267, "part_pm_per_V": 0.49, "kinetic_energy": "48% on O and 48% on Zn"}]}, "of_the_largest_n3r_over_the_permittivity": {"light_polarised": "at θ = 44° from z and φ = 90° from x", "field": "at θ = 41° from z and φ = 90° from x", "refractive_index": 1.725, "r_pm_per_V": 1.37, "electrons_part_pm_per_V": 0.62, "ions_part_pm_per_V": 0.74, "clamped_permittivity_along_the_field": 6.22, "vibrations_that_give_most": [{"frequency_cm-1": 603, "part_pm_per_V": 0.72, "kinetic_energy": "83% on O and 17% on Ge"}, {"frequency_cm-1": 187, "part_pm_per_V": 0.68, "kinetic_energy": "65% on Zn, 18% on Ge and 17% on O"}]}, "r_pm_per_V": {"r33": -1.11, "r42": -1.08, "r23": -0.63, "r51": -0.06, "r13": 0.04}, "electrons_parts_pm_per_V": {"r33": 0.94, "r42": -1.03, "r23": -0.88, "r51": -0.51, "r13": -0.43}, "ions_parts_pm_per_V": {"r33": -2.05, "r42": -0.05, "r23": 0.25, "r51": 0.45, "r13": 0.47}, "refractive_indices_for_light_polarised": {"along a": 1.82, "along b": 1.8, "along c": 1.663}}, "structure": {"cell": {"a": 3.005, "b": 5.567, "c": 8.483}, "sites": [["Zn", "2a", 0, 0, 0], ["Ge", "2b", 0.5, 0, 0.3674], ["O", "2a", 0, 0, 0.2485], ["O", "4e", 0.5, 0.2358, 0.9731]], "relaxed_in": "r²SCAN", "starting_structure": "a calculated one from the Alexandria database"}, "ground_state": {"method": "r²SCAN", "program": "our DFT code", "energy_above_hull_meV_per_atom": 87, "magnetic_order": "none"}, "repeats": [{"of": "the Pockels tensor", "report": ["Pockels effect: ABINIT reaches it only in the LDA, so both programs were run in that, on the same structure. ABINIT has norm-conserving potentials. Their differences in the permittivity, the Born charges and the force constants were added to those in r²SCAN, and those in χ⁽²⁾ and the Raman tensors in proportion to these tensors' size.", "The largest r is then 1.41 pm/V, n³r is 7.16 pm/V, and n³r over the permittivity 1.13 pm/V.", "The repeat adds ABINIT's difference from our DFT code, which is known only in the LDA. So it tests neither our DFT code's nonlinear response in any other functional, nor our own scripts, which work out the figures for both codes."], "run_times": {"this_calculation": ["Our DFT code, LDA DFPT Raman tensors and χ⁽²⁾ with their ground state (5 atoms, 200 k-points, 896-point k-mesh for the density and further k-points of its own for the field's response): 39 s on 16 vCPUs (AMD EPYC).", "Our DFT code, LDA DFPT Γ-point phonons, permittivity and Born charges with their ground state (5 atoms, 224 k-points, further k-points of its own for the field's response): 21 s on 4 vCPUs (AMD EPYC)."]}}], "notes_on_the_results": {"notes": ["The electrons' response keeps r²SCAN's own gap, which is about 2.0 eV on its k-mesh, though a mesh can miss the band edges. The cell is clamped, as above its acoustic resonances, so the part that a piezoelectric strain adds is left out.", "The product n³r is largest for about the same light and field as r.", "The remaining notes are on the crystal's structure and ground state.", "Another structure of this formula, one from the Materials Project in space group R-3, lies 71 meV per atom below the crystal."]}, "run_times": {"this_property": ["Our DFT code, r²SCAN DFPT Raman tensors and χ⁽²⁾ with their ground state (5 atoms, 200 k-points, 588-point k-mesh for the density and further k-points of its own for the field's response): 36 s on 16 vCPUs (AMD EPYC).", "Our DFT code, r²SCAN DFPT Γ-point phonons, permittivity and Born charges with their ground state (5 atoms, 224 k-points, further k-points of its own for the field's response): 16 s on 16 vCPUs (AMD EPYC).", "Together these used 14 vCPU-minutes."]}}